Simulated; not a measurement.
{"formula": "RbLiMoO4", "space_group": "Cc", "property": "point defect", "of": {"defect": "Mg on Li's site"}, "method": {"name": "r²SCAN supercell at one k-point, searched from several starting structures in PBEsol, corrected for its size, and set against HSE06's band edges", "program": "VASP 6.6.1, with our DFT code for the band edges and the permittivity, and pydefect 0.10.1 for the correction"}, "notes": ["Charges from +1 to −3 were calculated, in a supercell of 56 atoms whose images lie 11.2 Å apart. There, at one mean-value k-point, away from Γ, VASP relaxed 19 defect structures with PBEsol, and then, with r²SCAN, the best at each charge that the defect held. A relaxation stops, often at its first step in the second functional, once it is predicted to gain under 4 meV more in the first or 8 meV in the second, and that gain is counted. One that runs out of steps may have up to 50 meV left. The size correction (after Kumagai and Oba) uses a static permittivity of 4.9 to 5.7 by axis.", "Each charge's spin was chosen at a k-point that splits degenerate levels, and in PBEsol unless another came close there, so a higher one may be the true one. Only the nearest neighbours are listed, so longer bonds may be left out. In such a compound of Mo, HSE06's gap may be too wide as well as too narrow, and the levels' depths err with it. The edges' error also passes into the formation energies of charged states, and of those with a shallow or localised carrier.", "The remaining notes are on the crystal's structure and ground state.", "In a wide-gap oxide of Ti, V, Nb, Ta, Mo or W, the gap in r²SCAN is typically 0 to 15% below the measured edge of absorption, by our tests."], "caution": "Some of these results are doubtful; see the notes after them.", "structure": {"cell": {"a": 9.717, "b": 5.668, "c": 10.034, "beta": 111.07}, "sites": [["Rb", "4a", 0, 0.2187, 0], ["Li", "4a", 0.1194, 0.2407, 0.3708], ["Mo", "4a", 0.2444, 0.2499, 0.7468], ["O", "4a", 0.1152, 0.0594, 0.7783], ["O", "4a", 0.2022, 0.4546, 0.2739], ["O", "4a", 0.236, 0.2118, 0.5693], ["O", "4a", 0.4243, 0.1851, 0.8661]], "relaxed_in": "r²SCAN", "starting_structure": "a calculated one from the Materials Project"}, "values": {"host_band_gap_eV": 6.14, "stable_charges": [1, 0], "further_charges_may_be_stable": true, "transition_levels": [{"charges": "+1/0", "above_valence_band_eV": 5.22, "below_conduction_band_eV": 0.92}], "formation_energy_with_fermi_level_at_valence_band_top_eV": {"+1": -3.28, "0": 1.94}, "formation_energy_with_fermi_level_in_mid_gap_eV": -0.21, "growth_for_these_energies": {"favours_the_defect": "most", "chemical_potentials_from_elements_at_0_K_eV": {"Mg": -3.35, "Li": -2.34}, "in_equilibrium_with": ["solid Rb₂MoO₄ from the Materials Project", "solid MgO from the Materials Project", "solid Mg₂Mo₃O₈ from our own calculations"]}, "unpaired_electrons": {"+1": 0, "0": 1}, "capture_of_a_carrier": {"charge_before": 0, "captures": "hole", "zero_phonon_line_eV": 5.22, "relaxation_energy_eV": 0.47, "mean_phonon_energy_meV": 97, "huang_rhys_factor": 4.8, "classical_barrier_to_nonradiative_capture_eV": 12.03, "emission_peak_if_radiative_eV": 4.75, "emission_width_at_300_K_eV": 0.52}}, "ground_state": {"method": "r²SCAN", "program": "our DFT code", "energy_above_hull_meV_per_atom": 0, "magnetic_order": "none"}, "notes_on_the_results": {"notes": ["Aligned by the mean electrostatic potential, HSE06's valence-band top lies 0.71 eV below r²SCAN's, and its conduction-band bottom 0.38 eV above r²SCAN's, whose gap is 5.04 eV with the supercell's settings. Unless it is said below, a deep level stays put while those edges move, so its depth changes by that edge's shift.", "At a charge of +1, it has 4 O at 1.93 Å, where Li had 4 O at 1.90 to 1.93 Å. At a charge of 0, with one unpaired electron and 80% of the atoms' spin on four Mo, it has 4 O at 1.92 Å, where Li had 4 O at 1.90 to 1.93 Å. At a charge of −1, with two unpaired electrons and 76% of the atoms' spin on four Mo, it has 4 O at 1.92 Å, where Li had 4 O at 1.90 to 1.93 Å.", "At a charge of 0 the defect can capture a hole from the valence-band top, which frees 5.22 eV. The atoms then move, by 1.5 amu^½ Å in mass-weighted distance, and give 0.47 eV to phonons, so the emission peaks at 4.75 eV. Of that relaxation, 0.34 eV is the correction for the cell's size, mostly for the ions' polarisation beyond it. The motion and its forces are only those within the cell. By the forces that set off that motion, the phonons' mean energy is 97 meV, and so the Huang–Rhys factor is 4.8. That makes the band 0.50 eV wide at half its height in the cold, and 0.52 eV at 300 K. The two states' parabolas cross 12.0 eV up, which is the classical barrier to capture without light. Any error in HSE06's gap passes into these energies. Stiff modes rule the phonons' mean energy, so the Huang–Rhys factor is a lower bound. The hole is taken from its band's edge, though by this method it first traps itself in this crystal, by 0.73 eV, which would lower the zero-phonon line by as much. In our tests in GaN, this method's emission peaks were 0.15 to 0.9 eV too low.", "At a charge of −1, but for the move of the conduction-band bottom to HSE06's, electrons are bound hardly more deeply than in the perfect crystal, if at all, and may lie on the host. So that charge isn't counted. Whether a charge more negative than 0 is stable isn't known, since that turns on an energy that this method can't give.", "These numbers aren't settled, and are only for information. With the Fermi level at the valence-band top, the formation energy came out at 7.80 eV at a charge of −1, 14.20 eV at −2 and 22.86 eV at −3. Counted from the valence-band top, the runs put the level (0/−1) at 5.85 eV.", "O₂ is taken as no richer than at 1000 K and 1 bar, and all else is at 0 K. With the Fermi level less than 3.28 eV above the valence-band top its energy is below zero, so it would form until it had pushed the Fermi level back."], "on_the_method": {"known_error": "Twenty donors' levels were 0.15 eV from measured ones on average, but the seven deeper than 0.1 eV were 0.4 off and the worst 1.4; formation energies were 0.5 eV off for Schottky and Frenkel pairs, nearly all in halides, and a like calculation of neutral oxygen vacancies was 0.8 eV off."}}, "run_times": {"this_property": ["Our DFT code, r²SCAN single point (14 atoms, 32 k-points): 12 s on 4 vCPUs (Intel Xeon).", "Our DFT code, HSE06 single point with band energies (14 atoms, 24 k-points, bands at 2 k-points): 59 s on 16 vCPUs (Intel Xeon).", "Our DFT code, r²SCAN single point with band energies (14 atoms, 75 k-points, bands at 4 k-points): 20 s on 4 vCPUs (Intel Xeon).", "Our DFT code, r²SCAN DFPT Γ-point phonons, permittivity and Born charges with their ground state (14 atoms, 32 k-points, further k-points of its own for the field's response): 32 s on 16 vCPUs (AMD EPYC).", "pydefect, finite-size charge corrections, 23 runs: 1 to 3 s each on 4 vCPUs (AMD EPYC), summing to 47 s.", "Its runs, timed or not, include those on the perfect crystal, and any on an element, but not those behind its hull of competing phases."]}}